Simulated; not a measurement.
{"formula": "LiTi(CO3)(PO4)", "space_group": "P2_1", "property": "band gap", "method": {"name": "HSE06, without phonons or spin–orbit coupling, but for the values that name the coupling", "program": "dft"}, "notes": ["HSE06's band edges were sought on its k-mesh, at points where the ground state's bands lie at or near their edges, and where its own levels pointed to a narrower gap. So a place that symmetry doesn't fix is usually taken from those bands, and is only rough.", "Coordinates of k are in the reciprocal axes of the conventional cell."], "structure": {"cell": {"a": 5.649, "b": 6.268, "c": 8.445, "beta": 93.9}, "sites": [["Li", "2a", 0.254, 0, 0.3379], ["Ti", "2a", 0.2085, 0.3928, 0.8375], ["C", "2a", 0.2567, 0.346, 0.5544], ["P", "2a", 0.2643, 0.8941, 0.9589], ["O", "2a", 0.0528, 0.3789, 0.6166], ["O", "2a", 0.13, 0.8991, 0.1113], ["O", "2a", 0.1974, 0.6969, 0.8593], ["O", "2a", 0.1968, 0.0899, 0.8582], ["O", "2a", 0.2851, 0.2829, 0.4205], ["O", "2a", 0.4306, 0.3818, 0.6651], ["O", "2a", 0.4687, 0.3938, 0.9935]], "relaxed_in": "r²SCAN", "starting_structure": "a calculated one from the Materials Project"}, "values": {"band_gap_eV": 4.72, "gap_type": "indirect", "valence_top_at": "near k = (0.12, 0, 0.15)", "conduction_bottom_at": "near k = (0.4, 0.45, −0.11)", "least_direct_gap_eV": 4.82, "least_direct_gap_at": "near k = (0.33, 0.4, −0.11)", "band_gap_with_spin_orbit_eV": 4.72}, "ground_state": {"method": "r²SCAN", "program": "dft", "energy_above_hull_meV_per_atom": 46, "band_gap_eV": 3.39, "magnetic_order": "none"}, "notes_on_the_results": {"notes": ["Spin–orbit coupling doesn't change the gap in r²SCAN on this structure, and so is taken not to change HSE06's."], "on_the_method": {"known_error": "In our tests on 35 oxides of early transition metals to which it gave over 4 eV, HSE06's gap was always wider than the measured one, mostly an edge of absorption, by 1.0 eV on average."}}, "run_times": {"this_property": ["HSE06 single point with band energies (22 atoms, 24 k-points, bands at 8 k-points): 61 s on 16 vCPUs (Intel Xeon).", "r²SCAN+SOC single point with band energies (22 atoms, 36 k-points, with a search for the band edges over many further k-points): 76 s on 16 vCPUs (Intel Xeon).", "Together these used 37 vCPU-minutes.", "Of these, the runs added for a study of the band edges with spin–orbit coupling (methods run: r²SCAN+SOC) used 20 vCPU-minutes.", "A calculation may also rest on runs that weren't added for it."]}}